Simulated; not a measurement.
{"formula": "CaMgGa", "space_group": "Pnma", "property": "plasma frequency and Fermi velocity", "method": {"name": "r²SCAN", "program": "The DFT code and BoltzTraP2 26.3.1", "known_error": "In our tests on 28 metals, its plasma frequencies missed the measured ones by 13% in the median and were mostly too high, most of all in the magnets Fe and FeSn, at 1.7 and 2.6 times the measured."}, "notes": ["BoltzTraP2 interpolated the bands from 2088 irreducible k-points. The sums over the Fermi surface are at 300 K, without spin–orbit coupling. The plasma frequency is Drude's, unscreened. All electrons are taken to have one mean free path λ, which isn't calculated. Correlations that make electrons heavier are left out."], "values": {"plasma_frequency_eV": 3.45, "rms_fermi_velocity_1e5_m_per_s": 4.15, "resistivity_times_mean_free_path_1e-16_ohm_m2": 18.4, "lowest_plasma_frequency_eV": 3.07, "highest_plasma_frequency_eV": 4.02, "resistivity_times_mean_free_path_along_best_axis_1e-16_ohm_m2": 13.9, "resistivity_times_mean_free_path_along_worst_axis_1e-16_ohm_m2": 23.1}, "structure": {"cell": {"a": 7.55, "b": 4.564, "c": 8.485}, "sites": [["Ca", "4c", 0.0163, 0.25, 0.1831], ["Mg", "4c", 0.1499, 0.25, 0.5615], ["Ga", "4c", 0.2774, 0.25, 0.8822]], "relaxed_in": "r²SCAN", "starting_structure": "a calculated one from the Alexandria database"}, "ground_state": {"method": "r²SCAN", "program": "dft", "energy_above_hull_meV_per_atom": 0, "magnetic_order": "none"}, "notes_on_the_results": {"notes": ["The plasma frequency is 4.02 eV along b, 3.20 along c and 3.07 along a, with a root mean square of 3.45. On their own k-mesh, these sums have 0.65 states per eV and atom at the Fermi level.", "The resistivity times λ is 13.9 × 10⁻¹⁶ Ω m² along b, 21.2 along a and 23.1 along c, with a harmonic mean of 18.4."]}, "run_times": {"this_property": ["r²SCAN single point with band energies, 9 runs (12 atoms, 168 k-points): from 8 s (bands at 140 k-points) to 2.0 min (bands at 2,088 k-points) on 16 vCPUs, summing to 3.8 min.", "BoltzTraP2, band interpolation and Boltzmann transport, 5 runs (12 atoms, 8 bands): from 4 s (60 irreducible k-points) to 30 s (2,088 irreducible k-points) on 4 vCPUs (AMD EPYC), summing to 53 s.", "Together these used 64 vCPU-minutes."]}}